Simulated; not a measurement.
{"formula": "ZnSiP2", "space_group": "I-42d", "property": "point defect", "of": {"defect": "Zn on Si's site"}, "method": {"name": "HSE06 supercell at one k-point, with the atoms held where r²SCAN left them after a search in PBEsol, and corrected for its size", "program": "VASP 6.6.1, with our DFT code for the band gap and the permittivities, and pydefect 0.10.1 for the correction", "known_error": "This sort of defect wasn't checked systematically, but donors' levels deeper than 0.1 eV were 0.3 eV from measured ones on average, and anion vacancies' 0.5 eV."}, "notes": ["Charges from +2 to −2 were calculated, in a supercell of 48 atoms whose images lie 10.0 Å apart. There, at one mean-value k-point, away from Γ, VASP relaxed twelve defect structures with PBEsol, and then, with r²SCAN, the best at each charge that the defect held. A relaxation stops, often at its first step in the second functional, once it is predicted to gain under 4 meV more in the first or 8 meV in the second, and that gain is counted. One that runs out of steps may have up to 50 meV left. The size correction (after Kumagai and Oba) uses a static permittivity of 11.2 to 11.3 by axis.", "Only the nearest neighbours are listed, so longer bonds may be left out.", "The remaining notes are on the crystal's structure and ground state.", "The gap in r²SCAN is typically 20 to 30% too narrow, by our tests."], "caution": "Some of these results are doubtful; see the notes after them.", "values": {"host_band_gap_eV": 1.99, "stable_charges": [0, -1, -2], "transition_levels": [{"charges": "0/-1", "above_valence_band_eV": null, "below_conduction_band_eV": null}, {"charges": "-1/-2", "above_valence_band_eV": null, "below_conduction_band_eV": null}]}, "structure": {"cell": {"a": 5.378, "c": 10.466}, "sites": [["Zn", "4a", 0, 0, 0], ["Si", "4b", 0, 0, 0.5], ["P", "8d", 0.2668, 0.25, 0.125]], "relaxed_in": "r²SCAN", "starting_structure": "a calculated one from the Open Quantum Materials Database"}, "ground_state": {"method": "r²SCAN", "program": "our DFT code", "energy_above_hull_meV_per_atom": 0, "magnetic_order": "none"}, "notes_on_the_results": {"notes": ["VASP then ran HSE06 on four of the defect's structures and on the perfect cell, with the atoms held. Those are the states that were stable in r²SCAN or might become so, and the hybrid hasn't tested any other charge. The valence-band top is the perfect cell's highest level, moved by r²SCAN's step from its k-point to the true top, and the gap of 2.0 eV is HSE06's by our DFT code.", "A carrier is widely spread in the hybrid. In so small a cell its exchange with itself and the size correction then make its level too deep, so that isn't settled. In our tests such acceptors came out 0.15 to 0.35 eV deeper than measured.", "As the Fermi level rises through the gap, the defect's charge goes from 0 to −1, then −2. (0/−1) isn't settled, and came out 0.33 eV above the valence-band top and 1.66 eV below the conduction-band bottom. (−1/−2) isn't settled, and came out 0.80 eV above the valence-band top and 1.19 eV below the conduction-band bottom. No positive state was found to be stable in the gap (though the crossing (+1/0) lies only 0.01 eV inside the valence band).", "Counting from the valence-band top, the study from r²SCAN's energies, in the same gap, has (0/−1) at 0.20 eV; (−1/−2) at 0.62 eV.", "At a charge of −2, it has 4 P at 2.32 Å, where Si had 4 P at 2.26 Å. At a charge of −1, with one unpaired electron and 37% of the atoms' spin on two P, it has 4 P at 2.30 to 2.37 Å, where Si had 4 P at 2.26 Å. At a charge of 0, it has 4 P at 2.28 to 2.37 Å, where Si had 4 P at 2.26 Å.", "At a charge of 0 and −1 a carrier has a wide orbital, which in so small a cell gains up to 0.14 eV too much by exchange with itself, so it may be bound that much less."]}, "run_times": {"this_property": ["Our DFT code, r²SCAN single point (8 atoms, 75 k-points): 4 s on 4 vCPUs (AMD EPYC).", "Our DFT code, HSE06 single point with band energies (8 atoms, 75 k-points, bands at 2 k-points): 25 s on 16 vCPUs (AMD EPYC).", "Our DFT code, r²SCAN single point with band energies (8 atoms, 147 k-points, bands at 4 k-points): 4 s on 4 vCPUs (AMD EPYC).", "Our DFT code, r²SCAN DFPT Γ-point phonons, permittivity and Born charges with their ground state (8 atoms, 5×5×5 k-mesh, further k-points of its own for the field's response): 18 s on 16 vCPUs (AMD EPYC).", "pydefect, finite-size charge corrections, 15 runs: 2 to 4 s each on 4 vCPUs (AMD EPYC), summing to 35 s.", "Its runs, timed or not, include those on the perfect crystal, and the semilocal search for the defect's structures."]}}